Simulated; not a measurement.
{"formula": "La3Rh2Ge7", "space_group": "Cmmm", "property": "orbital make-up of the electronic states", "method": {"name": "r²SCAN, with Löwdin's projections of the states", "program": "our DFT code", "known_error": "In our tests on 61 crystals, our DFT code and VASP agreed within 0.05 eV on a centre and 1 point on a share nine times in ten, but another choice of orbitals often changes a share by 10 to 60% of itself, and typically moves a centre by 0.1 eV, or by 0.3 for an early metal's d and 0.7 for a metal's p."}, "notes": ["Our DFT code projects the states on free atoms' orbitals, made orthogonal by Löwdin's method, and our own script averages over energy, so counts and shares are approximate.", "A shell's centre is the mean energy of the middle 80% of its filled states, over all its element's atoms, and its marks are the means around their 10% and 90% points. Its count includes its share of the bonds, so a formally empty shell has one too.", "Energies are from the Fermi level, and states are counted down to −12 eV, or −17 for La 5d, Ge 4s and Ge 4p. A shell may have gaps between its marks, so its centre is a mean and needn't be a level. Weight in a distant band can pull a mark far out, and the centre too.", "Densities of states are of both spins, and are converged to about 5%, except beside narrow peaks and in dips. Those at the Fermi level are averaged over about 0.1 eV, so beside a steep edge they take in its tail.", "The rest of the states lies in shells that aren't named, such as most elements' outer s, or in no orbital, as between the atoms. Most metals' empty p shells aren't projected on, so their neighbours' counts and shares take in part of that weight.", "The d shell of La is wide enough to take in part of the neighbours' states, so its weight in the filled states and at the Fermi level can be too high.", "The f shell of La is empty in the free atom, so its count is mixed in from other states, and its weight in the filled states and at the Fermi level depends much on the projection."], "values": {"filled_shells": {"La 5d": {"electrons_per_atom": 2.2, "centre_eV": -2.77, "lower_mark_eV": -8.6, "upper_mark_eV": -0.4}, "La 4f": {"electrons_per_atom": 0.2, "centre_eV": -1.58, "lower_mark_eV": -5.5, "upper_mark_eV": -0.2}, "Rh 4d": {"electrons_per_atom": 8.3, "centre_eV": -2.98, "lower_mark_eV": -4.9, "upper_mark_eV": -1.1}, "Ge 4s": {"electrons_per_atom": 1.4, "centre_eV": -8.43, "lower_mark_eV": -10.3, "upper_mark_eV": -4.0}, "Ge 4p": {"electrons_per_atom": 2.6, "centre_eV": -2.84, "lower_mark_eV": -6.9, "upper_mark_eV": -0.6}}, "states_at_the_fermi_level_per_eV_per_atom": 0.5, "mean_states_per_eV_per_atom_in_ranges_from_the_fermi_level": {"−1.5 to 0 eV": 0.57, "−0.3 to 0 eV": 0.56, "0 to 0.3 eV": 0.48, "0 to 1.5 eV": 0.37}, "shares_at_the_fermi_level_percent": {"Ge 4p": 42, "La 5d": 24, "Rh 4d": 19, "Ge 4s": 6, "La 4f": 6, "the rest": 3}, "states_at_the_fermi_level_per_eV_per_atom_of_its_element": {"La 5d": 0.48, "La 4f": 0.11, "Rh 4d": 0.55, "Ge 4s": 0.052, "Ge 4p": 0.36}}, "structure": {"cell": {"a": 4.356, "b": 26.338, "c": 4.41}, "sites": [["La", "2a", 0, 0, 0], ["La", "4j", 0, 0.3169, 0.5], ["Rh", "4i", 0, 0.1286, 0], ["Ge", "2c", 0.5, 0, 0.5], ["Ge", "4i", 0, 0.2218, 0], ["Ge", "4i", 0, 0.4139, 0], ["Ge", "4j", 0, 0.0864, 0.5]], "relaxed_in": "r²SCAN", "starting_structure": "a calculated one from the Alexandria database"}, "ground_state": {"method": "r²SCAN", "program": "our DFT code", "energy_above_hull_meV_per_atom": 66, "magnetic_order": "none"}, "notes_on_the_results": {"notes": ["Within 1.5 eV of the Fermi level the density of states, per eV and atom and averaged over about 0.1 eV, is highest (0.79) at the lower end of that range. Within 1.5 eV of the Fermi level it is lowest (0.25) at +0.90 eV."]}, "run_times": {"this_property": ["Our DFT code, r²SCAN single point with density of states (12 atoms, 8×8×8 k-mesh, 15×15×15 k-mesh for the density of states): 80 s on 16 vCPUs (AMD EPYC)."]}}